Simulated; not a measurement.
{"formula": "C13H24ClNO", "space_group": "P-1", "property": "relaxed structure and formation energy", "method": {"name": "r²SCAN+rVV10", "program": "dft", "known_error": "On molecular and organic crystals with hydrogen in our tests, none with a Hubbard U, it put 14 formation energies 0.1 eV per atom below their measured enthalpies, and made volumes 5% too small, on average. Its competing phases and elements may have used any of our builds. Put on one zero, their energies agreed within 0.13 meV per atom in nine of ten, but about one magnetic run in fifty ended in another state."}, "notes": ["The hull is built from a list of measured and predicted phases of these elements, in the same method. Most of those were relaxed by a learned potential and then loosely by DFT, which in a few left the potential's cell as it was.", "The formation energy leaves out zero-point energy, which matters with so much hydrogen.", "The cohesive energy is relative to free atoms, and not to free molecules.", "An organic compound can lie far above the hull and still keep, since its bonds change only over high barriers.", "The groups are judged by their atoms' distances, and leave out bonds to metals.", "A label such as C1 counts that element's sites, in the structure's order.", "The formation energy is relative to graphite, H₂ molecules, O₂ molecules, N₂ molecules and Cl₂ molecules.", "Our list of phases has no other structure of this formula, so none was compared.", "In a crystal of molecules, the gap in r²SCAN+rVV10 was typically 35 to 45% narrower than by G₀W₀ in our tests."], "values": {"formation_energy_eV_per_atom": -0.222, "energy_above_hull_meV_per_atom": 109, "cohesive_energy_eV_per_atom": 4.35, "band_gap_eV": 4.21, "gap_is_direct": true, "least_direct_gap_eV": 4.21, "density_g_per_cm3": 1.24, "volume_Å3_per_atom": 8.2, "magnetic_order": "none", "covalent_groups_of_non_metals_per_formula_unit": {"C13H22N": 1, "H2O": 1}, "dimensions_of_bonding": 0, "is_polar": false, "nearest_neighbours_Å": {"H–O": 0.98, "C–H": 1.08, "C–C": 1.39, "C–N": 1.51, "H–Cl": 2.17}, "neighbours": {"C1, C8 and C11": "3 H at 1.09 Å and 1 C at 1.51 Å", "C2, C3, C5, C7 and C10": "1 H at 1.08 to 1.09 Å and 2 C at 1.39 to 1.40 Å (C–C–C 120 to 121°)", "C4, C9, C12 and C13": "2 H at 1.09 Å (107 to 108° apart), 1 C at 1.50 to 1.51 Å and 1 N at 1.51 to 1.52 Å (C–C–N 115 to 116°)", "C6": "3 C (2 at 1.40 and 1 at 1.50 Å)", "H1, H2, H3, H4, H5, H7, H8, H9, H11, H12, H13, H14, H15, H16, H17, H18, H19, H20, H21, H22, H23 and H24": "1 C at 1.08 to 1.09 Å", "H6 and H10": "1 O at 0.98 Å, facing 1 Cl at 2.17 to 2.24 Å (O–H···Cl 173 to 177°)", "O": "2 H at 0.98 Å (106° apart)", "N": "4 C (3 at 1.51 and 1 at 1.52 Å)", "Cl": "1 H at 2.17 Å"}, "lowest_mixture_of_other_formulas": [{"formula": "CH4", "space_group": "I-43m", "share_of_atoms": 0.562, "formation_energy_eV_per_atom": -0.258, "structure_is_from": "the Materials Project"}, {"formula": "C", "share_of_atoms": 0.212}, {"formula": "NH4Cl", "space_group": "P-43m", "share_of_atoms": 0.15, "formation_energy_eV_per_atom": -0.706, "structure_is_from": "the Materials Project"}, {"formula": "H2O", "space_group": "R-3", "share_of_atoms": 0.075, "formation_energy_eV_per_atom": -1.067, "structure_is_from": "the Materials Project"}], "energy_above_that_mixture_meV_per_atom": 109}, "structure": {"cell": {"a": 8.042, "b": 8.375, "c": 10.687, "alpha": 80.85, "beta": 78.66, "gamma": 69.06}, "sites": [["C", "2i", 0.0292, 0.3189, 0.3422], ["C", "2i", 0.0873, 0.1866, 0.9122], ["C", "2i", 0.1488, 0.1559, 0.0296], ["C", "2i", 0.1593, 0.3991, 0.2589], ["C", "2i", 0.1825, 0.2469, 0.8031], ["C", "2i", 0.3072, 0.1837, 0.0393], ["C", "2i", 0.3386, 0.277, 0.8122], ["C", "2i", 0.3342, 0.702, 0.8486], ["C", "2i", 0.3795, 0.1344, 0.1641], ["C", "2i", 0.4016, 0.2436, 0.9291], ["C", "2i", 0.4162, 0.3185, 0.4576], ["C", "2i", 0.4134, 0.1964, 0.3689], ["C", "2i", 0.4645, 0.3913, 0.1742], ["H", "2i", 0.0336, 0.8375, 0.0965], ["H", "2i", 0.0433, 0.194, 0.3151], ["H", "2i", 0.0405, 0.3034, 0.4437], ["H", "2i", 0.0773, 0.1051, 0.1143], ["H", "2i", 0.1073, 0.596, 0.6689], ["H", "2i", 0.0701, 0.0393, 0.6047], ["H", "2i", 0.1257, 0.4388, 0.162], ["H", "2i", 0.1356, 0.2659, 0.7116], ["H", "2i", 0.1585, 0.5126, 0.2973], ["H", "2i", 0.1887, 0.9125, 0.5043], ["H", "2i", 0.2693, 0.6073, 0.8903], ["H", "2i", 0.2856, 0.4178, 0.4802], ["H", "2i", 0.2806, 0.7634, 0.7601], ["H", "2i", 0.317, 0.0483, 0.2265], ["H", "2i", 0.2944, 0.7994, 0.9157], ["H", "2i", 0.3225, 0.1262, 0.4133], ["H", "2i", 0.4181, 0.3191, 0.7282], ["H", "2i", 0.4112, 0.4461, 0.0847], ["H", "2i", 0.4295, 0.4971, 0.2331], ["H", "2i", 0.4554, 0.2409, 0.5459], ["H", "2i", 0.4521, 0.8962, 0.653], ["H", "2i", 0.5168, 0.3806, 0.4208], ["H", "2i", 0.4696, 0.7433, 0.0685], ["H", "2i", 0.5241, 0.0669, 0.149], ["O", "2i", 0.1942, 0.9687, 0.5759], ["N", "2i", 0.3536, 0.2813, 0.2416], ["Cl", "2i", 0.2004, 0.8004, 0.3249]], "relaxed_in": "r²SCAN+rVV10", "before_relaxation": {"source": "a measured one from the Crystallography Open Database", "space_group": "P-1", "cell": {"a": 8.184, "b": 8.497, "c": 10.849, "alpha": 82.29, "beta": 79.19, "gamma": 69.96}, "sites": [["C", "2i", 0.03, 0.326, 0.344], ["C", "2i", 0.086, 0.188, 0.921], ["C", "2i", 0.145, 0.161, 0.0362], ["C", "2i", 0.158, 0.404, 0.2623], ["C", "2i", 0.183, 0.238, 0.8137], ["C", "2i", 0.303, 0.185, 0.0457], ["C", "2i", 0.34, 0.261, 0.8217], ["C", "2i", 0.346, 0.693, 0.845], ["C", "2i", 0.372, 0.141, 0.1699], ["C", "2i", 0.4, 0.233, 0.9367], ["C", "2i", 0.408, 0.337, 0.457], ["C", "2i", 0.409, 0.211, 0.3699], ["C", "2i", 0.457, 0.396, 0.1765], ["H", "2i", 0.0219, 0.8285, 0.0847], ["H", "2i", 0.0476, 0.2162, 0.3161], ["H", "2i", 0.0497, 0.3135, 0.432], ["H", "2i", 0.0772, 0.1274, 0.1093], ["H", "2i", 0.0907, 0.6001, 0.662], ["H", "2i", 0.1, 0.02, 0.6], ["H", "2i", 0.1209, 0.4391, 0.1785], ["H", "2i", 0.1416, 0.2563, 0.735], ["H", "2i", 0.1525, 0.5059, 0.2998], ["H", "2i", 0.19, 0.93, 0.52], ["H", "2i", 0.286, 0.6133, 0.8867], ["H", "2i", 0.2885, 0.4166, 0.4742], ["H", "2i", 0.3051, 0.7359, 0.7633], ["H", "2i", 0.3133, 0.0659, 0.2229], ["H", "2i", 0.318, 0.7862, 0.8973], ["H", "2i", 0.3312, 0.1465, 0.4135], ["H", "2i", 0.4066, 0.2958, 0.7484], ["H", "2i", 0.4184, 0.4391, 0.0938], ["H", "2i", 0.4321, 0.4943, 0.2255], ["H", "2i", 0.4457, 0.2777, 0.5356], ["H", "2i", 0.4704, 0.8695, 0.6466], ["H", "2i", 0.4885, 0.3976, 0.4161], ["H", "2i", 0.4908, 0.7532, 0.0588], ["H", "2i", 0.4995, 0.0769, 0.1534], ["O", "2i", 0.198, 0.97, 0.5767], ["N", "2i", 0.3485, 0.2887, 0.2447], ["Cl", "2i", 0.1976, 0.8086, 0.3217]]}}, "measured": ["Measured at 200 K: a = 8.184 Å, b = 8.497 Å, c = 10.849 Å, α = 82.29°, β = 79.19° and γ = 69.96° (Hosten and Betz, Zeitschrift für Kristallographie - New Crystal Structures, 2015; COD 8107640). The relaxed volume is 5.5% smaller. In the measured cell, the relaxed fractional coordinates put every atom but H within 0.16 Å of its measured place, and every H within 0.31 Å. A measured place of H is often rough, above all where it was found with X-rays, which hardly see H and put it too near the atom that it is bonded to."], "notes_on_the_results": {"notes": ["DFT reaches this structure both by itself and after a learned potential has taken the relaxation's first steps. No distortion of lower symmetry was looked for, except any that an order of spins or orbitals brings, so the crystal may be unstable against one.", "Its volume ends 5% smaller than in the measured structure from which it began. The calculation leaves out thermal and zero-point expansion.", "The strongest bonds, judged by their lengths, form separate C₁₃H₂₂N and H₂O groups and single Cl atoms, and the shortest contact between those is H–H at 2.09 Å. That joins two of one kind of part, and not parts of different kinds. Between atoms other than H it is C–O at 3.09 Å.", "No moments survive from a start with parallel spins.", "The band gap is direct, at a point near k = (0.54, 0.25, 0.49). The valence bands are as high at the zone-boundary point k = (0.5, 0, 0.5), to within 0.01 eV. The conduction bands are as low at a point near k = (0.6, 0.38, 0.44), to within 0.01 eV. Here k is in the reciprocal axes of the conventional cell."]}, "run_times": {"relaxation_and_ground_state": ["The learned potential PET-MAD, first guess at the structure, which DFT may not use (80 atoms): 37 s on 4 vCPUs (AMD EPYC).", "r²SCAN+rVV10 single point, 2 runs (80 atoms, 18 k-points, spin-polarised): 9 to 27 s each on 16 vCPUs.", "r²SCAN+rVV10 relaxation, 3 runs (80 atoms): from 20 s (18 k-points, 12 steps) to 41 s (60 k-points, 2 steps) on 16 vCPUs, summing to 93 s.", "r²SCAN+rVV10 single point with band energies, 2 runs (80 atoms, 18 k-points): 31 s (bands at 84 k-points) and 43 s (bands at 96 k-points) on 16 vCPUs (Intel Xeon).", "Together these used 57 vCPU-minutes."]}}